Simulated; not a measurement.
{"formula": "La2NiTiO6", "space_group": "P2_1/c", "property": "band gap", "method": {"name": "HSE06, without phonons or spin–orbit coupling", "program": "dft", "known_error": "In our tests on 44 magnetic insulators of 3d metals, HSE06 missed the measured gap, mostly an edge of absorption, by 0.7 eV on average, and was usually too wide."}, "notes": ["Whether the gap is direct is judged in the zone of the magnetic cell, which is twice as large as the crystal's primitive cell and folds its bands.", "Excitations within a partly filled d shell can absorb light far below this gap.", "The remaining notes are on the crystal's structure and ground state.", "r²SCAN+U can choose the wrong magnetic order, or give one to a crystal that really has none."], "values": {"band_gap_eV": 4.55, "gap_type": "indirect", "least_direct_gap_eV": 4.59, "sizes_of_the_largest_moments_within_atomic_spheres_μB": {"Ni": 1.71}}, "measured": ["Measured: ordered moment 2.05 μB (for Ni, 1.5 K, neutron powder diffraction)."], "structure": {"cell": {"a": 5.552, "b": 5.587, "c": 9.622, "beta": 125.28}, "sites": [["La", "4e", 0.2422, 0.0351, 0.7492], ["Ni", "2a", 0, 0, 0], ["Ti", "2d", 0.5, 0, 0.5], ["O", "4e", 0.181, 0.2068, 0.4596], ["O", "4e", 0.2521, 0.72, 0.4578], ["O", "4e", 0.3349, 0.0174, 0.2571]], "relaxed_in": "r²SCAN+U (U = 2.4 eV on Ni and 1.4 eV on Ti)", "starting_structure": "a calculated one from the Open Quantum Materials Database"}, "ground_state": {"method": "r²SCAN+U", "program": "dft", "energy_above_hull_meV_per_atom": 0, "band_gap_eV": 3.5, "magnetic_order": "antiferromagnetic"}, "run_times": {"this_property": ["HSE06 single point with band energies (40 atoms, 12 k-points, bands at 3 k-points, spin-polarised): 12 min on 16 vCPUs (AMD EPYC)."]}}